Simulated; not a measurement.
{"step": "CHCN* → CH* + CN*", "face": "Cu(111)", "about": "Part of a network of reactions for the thermal atomic layer deposition of Cu on itself. The slab was cut from the crystal at rev-vdW-DF2's lattice (a = 3.608 Å), and is 6.2 Å thick, with its lowest 50% of atoms held. In rev-vdW-DF2's tests of this slab with Cl, CO and an adatom, a finer k-mesh than the energies' moved an energy of adsorption by up to 0.02 eV (1.4%), a wider cell (where the site was the same) by 0.03 eV (2.2%), and more held layers by 0.04 eV (3.0%), where the percentages are of those energies' mean size.", "method": "Plane-wave PAW DFT in our DFT code. rev-vdW-DF2 made the structures and vibrations, from starts that learned potentials proposed, and r²SCAN+rVV10, optB88-vdW and RPBE are single points on those structures. optB88-vdW is close kin to rev-vdW-DF2, so their agreement shows little, and RPBE has no dispersion, so it binds large fragments too weakly. A star marks what is adsorbed. Each fragment is alone in its cell on a clean face, where a film that grows is crowded and rough. Energies are electronic, with no zero-point energy unless they say so. The slab is Cu64, with its lowest 32 atoms held, in a cell of 0.90 nm² by 22.5 Å, with a dipole correction. Its k-mesh is 2×2 shifted for structures and 4×4 shifted for energies, which are extrapolated from a Gaussian smearing of 0.2 eV. Each energy had a search for lower electronic states. rev-vdW-DF2's also tested for a magnet, and the other methods have spin only where it found one. Wavenumbers are with the slab held still, so by the reduced mass the stretch of a bond to one of its atoms is too low, by up to about half where that atom is much the lighter. Reactants and products are each at their lowest found, and apart, from runs that aren't among those timed here. Atoms count as bonded within 1.22 times the sum of their covalent radii plus 0.1 Å, and hollows of different stacking aren't told apart.", "search": "The learned potential PET-MAD began 18 scans and 40 guesses with the bonds half made, and refined the lowest, which it also tried at 24 other places. Another learned potential climbed from 32 copies of the lowest tops. DFT tried 3 of the lowest paths, and a lower one may exist. Moves between sites and conformers are taken to be faster than the step. One calculator jumped between all these structures, which is the likely cause of any warning on its trajectory's energy.", "known_errors": ["Against 15 barriers of small molecules on Ru, Rh, Ir and NiAl, derived from measurements (three are those of functionals that match molecular beams, one of them RPBE), the mean absolute error was 0.41 eV (46% of the mean size) in rev-vdW-DF2, 0.50 (55%) in r²SCAN+rVV10, 0.35 (39%) in optB88-vdW and 0.16 (18%) in RPBE. On average rev-vdW-DF2 put the 7 from the gas 0.56 eV (77%) too low, the 5 splittings on the surface 0.29 eV (31%) too low and the 3 recombinations 0.28 eV (22%) too high. In rev-vdW-DF2, 29 differences between them of over 0.2 eV (0.87 on average) were 58% off, and 86% had the right sign. So rev-vdW-DF2 missed our pass mark (0.2 eV and 25%, with differences under 50% off and 85% right in sign). RPBE met it. Trends between faces are barely tested. No measured case had a halogen, a precursor or a large ligand, or was on Mo or a silicide.", "A random 162 steps were searched again on PET-MAD alone, about three times as hard and from another seed. In rev-vdW-DF2 its top was over 0.1 eV lower (about 14% of a typical barrier) in 24, and that much higher in 11. Only 10 of the lower ones were converged saddles that lead to the products, and those were at most 0.5 eV lower.", "As a test of the program alone, VASP made r²SCAN+rVV10 single points on the same structures for 1099 steps of smaller fragments without spin. Its barriers differed from our DFT code's by a mean 0.004 eV (0.6% of their mean size), and by at most 0.03."], "outcome": "The top is a saddle that was converged on DFT's forces, with a negative curvature along its mode. DFT relaxations from its two sides gave the structures before and after it. Those could stop at 0.05 eV/Å, so either may be a shelf and no true minimum.", "top_above_the_reactants_eV": {"rev-vdW-DF2": 1.51, "r²SCAN+rVV10": 1.62, "optB88-vdW": 1.49, "RPBE": 1.38, "range": "0.24 eV, 16% of their mean size (0.13 eV without RPBE)"}, "reaction_energy_eV": {"rev-vdW-DF2": 0.68, "r²SCAN+rVV10": 0.76, "optB88-vdW": 0.64, "RPBE": 0.48, "range": "0.28 eV, 44% of their mean size (0.12 eV without RPBE)", "signs": "agree"}, "rates": {"about": "By transition-state theory, at kT/h over the highest in free energy of the top and the two sides, with no tunnelling, diffusion or count of equivalent paths. Where two fragments meet, a constant is per site, and is to be multiplied by both coverages. The adsorbate's atoms vibrate harmonically on a rigid slab, with imaginary modes and those under 50 cm⁻¹ raised to that, which understates the entropy of what is loosely bound.", "°C": [200, 300, 400], "forward": {"rev-vdW-DF2_zero_point_change_to_the_top_eV": -0.07, "rev-vdW-DF2_prefactor_over_the_top_at_300_°C_per_s": "2.3e+13", "log10_rate_constant_per_s": {"rev-vdW-DF2": [-2.1, 0.7, 2.6], "r²SCAN+rVV10": [-3.3, -0.3, 1.8], "optB88-vdW": [-1.9, 0.8, 2.7], "RPBE": [-0.8, 1.8, 3.6], "range": [2.5, 2.1, 1.8], "range_without_RPBE": [1.4, 1.1, 0.9]}}, "backward": {"rev-vdW-DF2_zero_point_change_to_the_top_eV": 0.01, "rev-vdW-DF2_prefactor_over_the_top_at_300_°C_per_s": "3.1e+12", "log10_rate_constant_per_s": {"rev-vdW-DF2": [3.6, 5.2, 6.2], "r²SCAN+rVV10": [3.3, 4.9, 6.0], "optB88-vdW": [3.3, 4.9, 6.1], "RPBE": [2.7, 4.4, 5.6], "range": [0.9, 0.8, 0.6], "range_without_RPBE": [0.3, 0.3, 0.2]}}}, "in_rev-vdW-DF2": {"apart": {"CHCN*": "C to 3 Cu; C to 1 Cu; N to 2 Cu", "CH*": "C to 3 Cu", "CN*": "C to 3 Cu"}, "along_the_path": {"before": {"eV_against_the_top_on_the_structures_mesh": -1.48, "parting_C1–C3_Å": 1.37, "bonded": "C to 3 Cu; C to 1 Cu; N to 2 Cu"}, "top": {"eV_against_the_top_on_the_structures_mesh": 0.0, "parting_C1–C3_Å": 2.02, "bonded": "C to 3 Cu; C to 2 Cu"}, "after": {"eV_against_the_top_on_the_structures_mesh": -0.72, "parting_C1–C3_Å": 3.94, "bonded": "C to 3 Cu (×2)"}}, "at_the_top": {"bonds_to_the_slab_Å": {"C1–Cu(s)": [1.91, 1.97, 1.98], "C3–Cu(s)": [1.91, 2.25]}, "own_bonds_Å": {"C1–H2": 1.1, "C3–N4": 1.19}, "bader_charge_e": -0.91, "bader_charges_e": {"C1": -0.51, "H2": 0.1, "C3": 0.61, "N4": -1.11}, "work_function_eV": {"clean": 5.02, "with_it": 5.35}, "d_band_centre_of_the_bonded_atoms_when_clean_eV": -2.44, "largest_move_of_a_slab_atom_Å": 0.16, "wavenumbers_cm-1": "408i 69 94 221 295 353 408 501 594 904 1957 3041", "structure_Å": "C1 0.00 0.00 1.28; H2 0.16 -0.03 2.37; C3 -1.98 0.11 1.63; N4 -2.76 -0.29 2.44; Cu(s) 1.28 0.91 0.09; Cu(s) -1.25 0.99 0.10; Cu(s) 0.06 -1.45 0.03; Cu(s) -2.54 -1.38 0.04"}}, "run_times": ["a search for a fragment's poses with the learned potential PET-MAD (68 atoms): 340 s on 16 vCPUs (AMD EPYC).", "a search for a step's saddles with the learned potential PET-MAD (68 atoms): 428 s on 16 vCPUs (Intel Xeon).", "rev-vdW-DF2 search for a saddle and its ends in our DFT code, with the learned potential PET-MAD choosing the steps, 2 runs (68 atoms): 434 to 745 s each on 16 vCPUs (AMD EPYC).", "rev-vdW-DF2 relaxation of a slab in our DFT code (64 atoms): 33 s on 16 vCPUs (AMD EPYC).", "rev-vdW-DF2 single point on a slab in our DFT code, with a search for lower electronic states, 3 runs (64 to 68 atoms): 61 to 1,253 s each on 16 vCPUs (AMD EPYC, Intel Xeon).", "r²SCAN+rVV10 single point on a slab in our DFT code, with a search for lower electronic states, 2 runs (64 to 68 atoms): 156 to 245 s each on 16 vCPUs (AMD EPYC).", "optB88-vdW single point on a slab in our DFT code, with a search for lower electronic states, 2 runs (64 to 68 atoms): 51 to 229 s each on 16 vCPUs (AMD EPYC, Intel Xeon).", "RPBE single point on a slab in our DFT code, with a search for lower electronic states, 2 runs (64 to 68 atoms): 42 to 45 s each on 16 vCPUs (AMD EPYC).", "searches for saddles and their ends with a learned potential, and not DFT (68 atoms): 15 s on one shared H100.", "rev-vdW-DF2 force constants of an adsorbate by finite differences in our DFT code (68 atoms): 342 s on 16 vCPUs (AMD EPYC)."]}